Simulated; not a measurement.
{"formula": "Hf2VSe6", "space_group": "C2/m", "property": "band gap", "method": {"name": "HSE06, without phonons or spin–orbit coupling", "program": "dft", "known_error": "In our tests HSE06 left no gap in two magnets that are measured to have one of about 1 eV or more."}, "notes": ["The calculation keeps the crystal's symmetry, so it could miss a gap that needs orbitals or charges to order, or atoms to pair.", "The remaining notes are on the crystal's structure and ground state.", "Without a U, r²SCAN+rVV10 can turn an insulating sulfide or selenide with moments into a metal, as r²SCAN did GaV₄S₈ in our tests, though most such metals had no gap in HSE06 either.", "r²SCAN+rVV10 can give a metal moments that are too large, or that the real one lacks, and can choose the wrong order."], "caution": "The crystal's structure or ground state is in some doubt; see the notes after the results.", "structure": {"cell": {"a": 16.372, "b": 3.656, "c": 7.651, "beta": 106.96}, "sites": [["Hf", "4i", 0.3372, 0, 0.6728], ["V", "2a", 0, 0, 0], ["Se", "4i", 0.1631, 0, 0.0789], ["Se", "4i", 0.1654, 0, 0.5816], ["Se", "4i", 0.5041, 0, 0.7697]], "relaxed_in": "r²SCAN+rVV10", "starting_structure": "a calculated one from the Alexandria database"}, "values": {"band_gap_eV": 0.0}, "ground_state": {"method": "r²SCAN+rVV10", "program": "dft", "energy_above_hull_meV_per_atom": 57, "band_gap_eV": 0.0, "band_gap_with_spin_orbit_eV": 0.0, "magnetic_order": "ferromagnetic", "kind_of_order_is_decided_in_this_method": false}, "notes_on_the_results": {"notes": ["Neither spin has a gap at the Fermi level in HSE06.", "The remaining notes are on the crystal's structure and ground state.", "The magnetic order is undecided, since the lowest states are too close to rank with confidence."]}, "run_times": {"this_property": ["HSE06 single point with band energies, 2 runs (9 atoms, 80 k-points, bands at 7 k-points, spin-polarised): 57 s to 2.6 min each on 16 vCPUs.", "PBEsol+U single point, 6 runs (9 atoms, 15 k-points, spin-polarised): 9 to 16 s each on 4 vCPUs (Intel Xeon), summing to 78 s.", "PBEsol+U search for the lowest filling of the orbitals (9 atoms, 15 k-points, spin-polarised, light settings): 50 s on 4 vCPUs (Intel Xeon).", "Together these used 66 vCPU-minutes."]}}